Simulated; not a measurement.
{"formula": "Au5ZnSn", "space_group": "P4/mmm", "property": "relaxed structure and formation energy", "method": {"name": "r²SCAN", "program": "our DFT code", "known_error": "On alloys and other crystals with few anions or none in our tests, it missed measured formation enthalpies by 0.05 eV per atom and volumes by 1.5% on average. Its competing phases and elements may have used any of our builds. Put on one zero, their energies agreed within 0.13 meV per atom in nine of ten, but about one magnetic run in fifty ended in another state."}, "notes": ["The values with spin–orbit coupling rest on a further run, with no atom moved. All the others leave it out. In our tests on six compounds, our DFT code and VASP differed by 0.01 eV per atom on average in the coupling's effect on the formation energy.", "The hull is built from a list of measured and predicted phases of these elements, in the same method. Most of those were relaxed by a learned potential and then loosely by DFT, which in a few left the potential's cell as it was.", "In our tests the cohesive energies of 22 transition metals missed by 0.4 eV per atom on average, and a compound carries its elements' errors in proportion.", "The states at the Fermi level are averaged over about 0.1 eV.", "A label such as Au1 counts that element's sites, in the structure's order.", "The formation energy is relative to fcc Au, hcp Zn and grey Sn.", "Our list of phases has no other structure of this formula, so none was compared.", "r²SCAN puts grey tin, the reference for Sn, about 0.1 eV per atom too far below white tin, the metal (against the real difference in Mehl et al., arXiv:2010.07168). So a metal's formation energy can be about 0.1 eV too high for each Sn atom, as our fit to measured intermetallics also finds, with a wide scatter. That changes its energy above the hull only where elemental Sn is a competing phase."], "caution": "Some of these results are doubtful; see the notes after them.", "values": {"formation_energy_eV_per_atom": -0.014, "energy_above_hull_meV_per_atom": 109, "cohesive_energy_eV_per_atom": 3.13, "band_gap_eV": 0.0, "states_at_fermi_level_per_eV_per_atom": 0.32, "unenhanced_sommerfeld_coefficient_mJ_per_K2_per_mol_of_atoms": 0.76, "density_g_per_cm3": 14.79, "volume_Å3_per_atom": 18.75, "magnetic_order": "none", "formation_energy_with_spin_orbit_eV_per_atom": -0.002, "band_gap_with_spin_orbit_eV": 0.0, "states_at_fermi_level_with_spin_orbit_per_eV_per_atom": 0.34, "dimensions_of_bonding": 3, "is_polar": false, "nearest_neighbours_Å": {"Au–Zn": 2.61, "Au–Au": 2.97, "Au–Sn": 2.99}, "neighbours": {"Au1": "8 Au at 2.99 Å and 4 Sn at 3.03 Å [cuboctahedron]", "Au2": "2 Zn at 2.61 Å (111° apart), 7 Au (1 at 2.97, 2 at 2.99 and 4 at 3.03 Å) and 2 Sn at 2.99 Å", "Zn": "8 Au at 2.61 Å [cube]", "Sn": "12 Au (8 at 2.99 and 4 at 3.03 Å) [cuboctahedron]"}, "shortest_distances_of_other_pairs_Å": {"Zn–Sn": 3.56}, "lowest_mixture_of_other_formulas": [{"formula": "Au3Zn", "space_group": "Cmce", "share_of_atoms": 0.571, "formation_energy_eV_per_atom": -0.149, "structure_is_from": "the Materials Project"}, {"formula": "AuSn", "space_group": "P6_3/mmc", "share_of_atoms": 0.286, "formation_energy_eV_per_atom": -0.13, "structure_is_from": "the Materials Project"}, {"formula": "Au", "share_of_atoms": 0.143}], "energy_above_that_mixture_meV_per_atom": 109}, "structure": {"cell": {"a": 4.292, "c": 7.125}, "sites": [["Au", "1a", 0, 0, 0], ["Au", "4i", 0, 0.5, 0.2918], ["Zn", "1d", 0.5, 0.5, 0.5], ["Sn", "1c", 0.5, 0.5, 0]], "relaxed_in": "r²SCAN", "before_relaxation": {"source": "a calculated one from the Alexandria database", "space_group": "P4/mmm", "cell": {"a": 4.389, "c": 7.06}, "sites": [["Au", "1a", 0, 0, 0], ["Au", "4i", 0, 0.5, 0.2893], ["Zn", "1d", 0.5, 0.5, 0.5], ["Sn", "1c", 0.5, 0.5, 0]]}}, "notes_on_the_results": {"notes": ["DFT reaches this structure both by itself and after a learned potential has taken the relaxation's first steps. No distortion of lower symmetry was looked for, except any that an order of spins or orbitals brings, so the crystal may be unstable against one.", "In a separate calculation of its elastic constants at 0 K, a strain lowered the structure's energy, so it came out mechanically unstable. These values are for it undistorted.", "No lower state came from starting with parallel spins."]}, "run_times": {"relaxation_and_ground_state": ["The learned potential PET-MAD, first guess at the structure, which DFT may not use (7 atoms): 9 s on 4 vCPUs (Intel Xeon).", "Our DFT code, r²SCAN single point, 6 runs (7 atoms): from 7 s (64 k-points, spin-polarised) to 12 s (640 k-points) on 4 vCPUs (AMD EPYC), summing to 54 s.", "Our DFT code, r²SCAN relaxation, 3 runs (7 atoms): from 11 s (294 k-points, 2 steps) to 15 s (294 k-points, 11 steps) on 4 vCPUs (AMD EPYC), summing to 38 s.", "Our DFT code, r²SCAN relaxation (7 atoms, 640 k-points, 5 steps): 9 s on 16 vCPUs (AMD EPYC).", "Our DFT code, r²SCAN single point with band energies (7 atoms, 384 k-points, bands at 160 k-points): 10 s on 4 vCPUs (AMD EPYC).", "Our DFT code, r²SCAN single point with density of states (7 atoms, 128 k-points, 1,024-point k-mesh for the density of states): 13 s on 4 vCPUs (AMD EPYC).", "Our DFT code, r²SCAN+SOC single point with density of states (7 atoms, 128 k-points, 1,024-point k-mesh for the density of states): 14 s on 16 vCPUs (AMD EPYC).", "Together these used 14 vCPU-minutes."]}}